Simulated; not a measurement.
{"formula": "CuCoS2", "space_group": "R-3m", "property": "effective masses", "method": {"name": "r²SCAN without spin–orbit coupling or phonons, as the bare bands' conductivity masses, averaged over each edge's carriers at 300 K", "program": "The DFT code and BoltzTraP2 26.3.1", "known_error": "We have no test on the edges of a gap that may lie between d levels, whose masses depend strongly on the functional."}, "notes": ["A carrier's mass is the harmonic mean over directions.", "The distance to the next band is the least at one k-point, among the states within 0.1 eV of the edge.", "Spin–orbit coupling splits a degenerate valence top, and can make the holes' density-of-states mass lighter.", "Coordinates of k are in the reciprocal axes of the conventional cell.", "The remaining notes are on the crystal's structure and ground state.", "r²SCAN puts Cu's and Ag's filled d levels too high, so such a compound's gap is typically 0.6 to 1.1 eV too narrow, and can close."], "caution": "Some of these results are doubtful; see the notes after them.", "values": {"electron_mass_mₑ": 0.52, "electron_masses_by_direction_mₑ": {"in the ab plane": 0.56, "along c": 0.45}, "electron_density_of_states_mass_mₑ": 1.8, "effective_density_of_conduction_states_at_300_K_per_cm3": 5.8e+19, "conduction_bottom_at": "near k = (0, 0.3, 0.89)", "distance_to_the_next_conduction_band_eV": 1.54, "hole_mass_mₑ": 1.1, "hole_masses_by_direction_mₑ": {"in the ab plane": 1.5, "along c": 0.78}, "hole_density_of_states_mass_mₑ": 3.0, "effective_density_of_valence_states_at_300_K_per_cm3": 1.3e+20, "valence_top_at": "zone-boundary point k = (0, 0, 1.5)", "distance_to_the_next_valence_band_eV": 0.0}, "structure": {"cell": {"a": 3.357, "c": 19.747}, "sites": [["Cu", "3a", 0, 0, 0], ["Co", "3b", 0, 0, 0.5], ["S", "6c", 0, 0, 0.1083]], "relaxed_in": "r²SCAN", "starting_structure": "a calculated one from the Alexandria database"}, "ground_state": {"method": "r²SCAN", "program": "dft", "energy_above_hull_meV_per_atom": 60, "magnetic_order": "none"}, "notes_on_the_results": {"notes": ["Two bands meet at the valence top, to within 5 meV.", "The gap of these bands, 0.56 eV, is well under HSE06's with spin–orbit coupling, 1.27, but HSE06 can overstate the gaps of such compounds, so either may be the nearer."]}, "run_times": {"this_property": ["r²SCAN single point with band energies, 6 runs (4 atoms, 432 k-points): from 6 s (bands at 1 k-point) to 11 s (bands at 320 k-points) on 4 vCPUs (AMD EPYC), summing to 51 s.", "BoltzTraP2, band interpolation and Boltzmann transport (4 atoms, 3 bands, 591 irreducible k-points): 9 s on 4 vCPUs (AMD EPYC).", "Together these used 4.0 vCPU-minutes."]}}